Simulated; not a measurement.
{"formula": "Co2F5", "space_group": "Cc", "property": "relaxed structure and formation energy", "method": {"name": "r²SCAN+U (U = 2.3 eV on Co)", "program": "dft", "known_error": "On oxides and halides with a U in our tests, it missed measured formation enthalpies by 0.03 eV per atom and volumes by 1% on average. Its competing phases and elements may have used one too. Put on one zero, their energies agreed within 0.13 meV per atom in nine of ten, but about one magnetic run in fifty ended in another state."}, "notes": ["A learned potential took the relaxation's first steps, and DFT finished it. No distortion of lower symmetry was looked for, except any that an order of spins or orbitals brings, so the crystal may be unstable against one.", "The hull is built from a list of measured and predicted phases of these elements, in the same method. Most of those were relaxed by a learned potential and then loosely by DFT, which in a few left the potential's cell as it was.", "The energies of the metals with a U, and of O₂, F₂ and Cl₂, each have a shift that is fitted to measured formation enthalpies.", "In our tests on fluorides of Cr and Co, the method favoured the metal's higher valence by about 0.2 eV per metal atom, which bears on the energy above the hull.", "A label such as Co1 counts that element's sites, in the structure's order.", "The formation energy is relative to Co's fitted energy and F₂'s fitted energy.", "In our tests on five chlorides and bromides, the gap in r²SCAN with a U was up to 1.5 eV too narrow. We have tested no fluoride, whose gap may be several eV too narrow.", "r²SCAN+U can choose the wrong magnetic order, or give one to a crystal that really has none.", "With a U, an order of the d orbitals can distort a crystal far more than it really does."], "caution": "Some of these results are doubtful; see the notes after them.", "structure": {"cell": {"a": 4.821, "b": 9.83, "c": 7.295, "beta": 109.26}, "sites": [["Co", "4a", 0, 0.0231, 0], ["Co", "4a", 0.1394, 0.2735, 0.7813], ["F", "4a", 0.1175, 0.4146, 0.9377], ["F", "4a", 0.2308, 0.1314, 0.6499], ["F", "4a", 0.3311, 0.3265, 0.325], ["F", "4a", 0.3661, 0.1584, 0.0325], ["F", "4a", 0.4572, 0.3987, 0.7482]], "relaxed_in": "r²SCAN+U (U = 2.3 eV on Co)", "before_relaxation": {"source": "a calculated one from the Open Quantum Materials Database", "space_group": "Fdd2", "cell": {"a": 9.55, "b": 13.228, "c": 4.781}, "sites": [["Co", "16b", 0.1017, 0.1785, 0], ["F", "8a", 0, 0, 0.5785], ["F", "16b", 0.0237, 0.305, 0.1527], ["F", "16b", 0.0509, 0.4049, 0.5979]]}}, "values": {"formation_energy_eV_per_atom": -2.165, "energy_above_hull_meV_per_atom": 65, "band_gap_eV": 1.05, "gap_is_direct": false, "least_direct_gap_eV": 1.08, "density_g_per_cm3": 4.33, "volume_Å3_per_atom": 11.66, "magnetic_order": "antiferromagnetic", "kind_of_order_is_decided_in_this_method": true, "net_moment_μB_per_formula_unit": 0.0, "dimensions_of_bonding": 3, "is_polar": true, "nearest_neighbours_Å": {"Co–F": 1.82}, "neighbours": {"Co1": "6 F at 1.95 to 2.16 Å [CoF₆ octahedron, uneven bonds, angles 72 to 107°]", "Co2": "6 F at 1.82 to 2.12 Å [CoF₆ octahedron, uneven bonds, angles 78 to 103°]", "F1": "2 Co at 1.82 and 2.05 Å (108° apart)", "F2 and F3": "2 Co at 1.83 to 1.98 Å (109 to 133° apart)", "F4 and F5": "3 Co at 1.97 to 2.16 Å"}, "shortest_distances_of_other_pairs_Å": {"Co–Co": 3.12}, "lowest_mixture_of_other_formulas": [{"formula": "CoF3", "space_group": "C2/c", "share_of_atoms": 0.571, "formation_energy_eV_per_atom": -2.131}, {"formula": "CoF2", "space_group": "P4_2/mnm", "share_of_atoms": 0.429, "formation_energy_eV_per_atom": -2.363, "structure_is_from": "the Materials Project"}], "energy_above_that_mixture_meV_per_atom": 65}, "notes_on_the_results": {"notes": ["The crystal's relaxation began in space group Fdd2 with 14 atoms in the primitive cell, and didn't keep that symmetry.", "Through its 6 F, each Co shares edges with 2 Co, and corners with 5 Co (Co–F–Co 122 to 133°).", "Another structure of this formula, one from OQMD in space group Fdd2, lies 24 meV per atom above the crystal.", "Against the structure on which the magnetic orders were first compared, the lowest one's relaxation shifts atoms by up to 0.10 Å.", "Occupations of the d shells' natural orbitals, out of 1 for each spin, with U = 2.3 eV on Co: Co2, majority 1.00 × 3, 0.99 × 2 and minority 1.00, 0.31, 0.18, 0.14, 0.13; Co1, majority 1.00 × 3, 0.99 × 2 and minority 0.99 × 2, 0.10, 0.07, 0.03.", "The electrons with a U may settle in several states, and this is the lowest that a search found in this cell. The orbitals with a U have less symmetry than the starting structure, and the atoms were free to follow.", "The band gap is indirect, from the zone-boundary point k = (0, 1, 0) to the zone-boundary point k = (0.5, 0.5, 0). The least direct gap lies at the zone-boundary point k = (0.5, 0.5, 0). Here k is in the reciprocal axes of the conventional cell."]}, "run_times": {"relaxation_and_ground_state": ["The learned potential PET-OMat, first guess at the structure, which DFT may not use (14 atoms): 10 s on 4 vCPUs (AMD EPYC).", "r²SCAN+U single point, 6 runs (14 atoms): from 15 s (192 k-points, light settings) to 39 s (192 k-points, spin-polarised, light settings) on 4 vCPUs, summing to 3.0 min.", "r²SCAN+U single point, 38 runs (spin-polarised): from 11 s (14 atoms, 120 k-points, light settings) to 5.4 min (28 atoms, 324 k-points) on 16 vCPUs, summing to 34 min.", "r²SCAN+U search for the lowest filling of the orbitals, 3 runs (spin-polarised, light settings): from 2.8 min (28 atoms, 12 k-points) to 12 min (14 atoms, 3×3×3 k-mesh) on 4 vCPUs (AMD EPYC), summing to 19 min.", "r²SCAN+U relaxation, 10 runs (spin-polarised): from 40 s (28 atoms, 54 k-points, 5 steps) to 6.5 min (28 atoms, 140 k-points, 10 steps) on 16 vCPUs (AMD EPYC), summing to 17 min.", "r²SCAN+U single point with band energies, 2 runs (14 atoms, 280 k-points, spin-polarised): 40 s (bands at 67 k-points) and 55 s (bands at 231 k-points) on 16 vCPUs (AMD EPYC).", "Together these used 15 vCPU-hours."]}}